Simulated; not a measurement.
{"formula": "CuSbS2", "space_group": "Pnma", "property": "the band gap in LAK, TASK, mTASK or HLE17, semilocal stand-ins for a hybrid", "method": {"name": "a meta-GGA made for gaps, starting from the crystal as relaxed in r²SCAN+rVV10", "program": "VASP 6.6.1", "settings": {"functional": "mTASK"}, "run_in": "mTASK", "in_general": "Each meta-GGA is self-consistent on the ground state's structure and magnetic order, without spin–orbit coupling. Against measured gaps, our mean signed errors for s–p semiconductors and for insulators over 4.5 eV were: TASK +0.1 and −0.5 eV, mTASK +0.4 and +0.5, LAK −0.2 and −2.4, HLE17 −0.3 and −1.7, and r²SCAN −0.6 and −2.5. All were low for oxides with empty d shells, and TASK averaged −0.7 in oxides and fluorides. VASP gives the levels, and our own scripts find the band edges. Any check in GPAW calls Libxc through a wrapper of our own for LAK and HLE17, and makes some of its PAW files afresh."}, "structure": {"cell": {"a": 6.045, "b": 3.772, "c": 14.409}, "sites": [["Cu", "4c", 0.2458, 0.25, 0.1736], ["Sb", "4c", 0.2738, 0.25, 0.9364], ["S", "4c", 0.1216, 0.25, 0.3224], ["S", "4c", 0.378, 0.25, 0.5986]], "relaxed_in": "r²SCAN+rVV10", "starting_structure": "a measured one from the Crystallography Open Database"}, "values": {"band_gap_in_mTASK_in_eV": 1.33, "excess_of_the_least_direct_gap_over_the_band_gap_in_mTASK_in_eV": 0.15}, "notes_on_the_results": {"notes": ["Band gap in mTASK, by VASP, on the structure that r²SCAN+rVV10 gave: 1.33 eV, indirect, from Γ to a point near k = (0.5, 0.46, 0.5). The least direct gap is 1.48 eV, at a point near k = (0.13, 0, 0). Here k is in the reciprocal axes of the conventional cell.", "Band gap in r²SCAN+rVV10 itself, by our DFT code in the ground state: 0.98 eV, indirect, from Γ to a point near k = (0.49, 0.47, 0.47)."]}, "run_times": {"this_calculation": ["VASP, mTASK ground state and band-edge search (16 atoms, 30 k-points): 13 min on 16 vCPUs (Intel Xeon)."]}}